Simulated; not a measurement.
{"formula": "V2Fe4GeSi", "space_group": "P4/mmm", "property": "band gap", "method": {"name": "HSE06, without phonons or spin–orbit coupling", "program": "dft", "known_error": "In our tests HSE06 closed several narrow gaps, of up to 0.3 eV, and an optical one of 0.75 eV. A zero can also be false where the real crystal has a lower symmetry."}, "notes": ["The remaining notes are on the crystal's structure and ground state.", "r²SCAN puts the magnetic metals Cr, Fe and Co too low in energy beside many of their compounds, so one that has been made can seem unstable, most of all where that element is among its competing phases.", "r²SCAN can give a metal moments that are too large, or that the real one lacks, and can choose the wrong order."], "caution": "The crystal's structure or ground state is in some doubt; see the notes after the results.", "values": {"band_gap_eV": 0.0}, "structure": {"cell": {"a": 3.997, "c": 5.763}, "sites": [["V", "1a", 0, 0, 0], ["V", "1d", 0.5, 0.5, 0.5], ["Fe", "4i", 0, 0.5, 0.2452], ["Ge", "1b", 0, 0, 0.5], ["Si", "1c", 0.5, 0.5, 0]], "relaxed_in": "r²SCAN", "starting_structure": "a calculated one from the Open Quantum Materials Database"}, "ground_state": {"method": "r²SCAN", "program": "dft", "energy_above_hull_meV_per_atom": 36, "band_gap_eV": 0.0, "magnetic_order": "antiferromagnetic"}, "notes_on_the_results": {"notes": ["The remaining notes are on the crystal's structure and ground state.", "In its magnetic order, a distortion strains the crystal by up to 1.9%, which is averaged out in the structure that is given."]}, "run_times": {"this_property": ["HSE06 single point with band energies (16 atoms, 5×5×5 k-mesh, bands at 9 k-points, spin-polarised): 9.2 min on 16 vCPUs (AMD EPYC).", "HSE06 single point (16 atoms, 5×5×5 k-mesh, spin-polarised): 7.8 min on 16 vCPUs (AMD EPYC).", "Together these used 4.5 vCPU-hours."]}}